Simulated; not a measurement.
{"formula": "Cu2FeGeSe4", "space_group": "I-42m", "property": "lattice thermal conductivity", "of": {"temperature_K": 300}, "method": {"name": "the phonons' Boltzmann equation with three-phonon, four-phonon and isotope scattering but none by spins, and wave-like tunnelling between branches, on forces from r²SCAN", "program": "The DFT code, phono3py 4.13 and FourPhonon 1.3, with our own scripts for the force constants", "known_error": "In our test of r²SCAN near 300 K on 44 crystals that are bonded in three dimensions, it lay typically 13% above single crystals' measured values and 50% above polycrystals', and one in ten was off by a factor of 2. None of those was a metal or a magnet, or held hydrogen."}, "notes": ["The crystal is taken as perfectly ordered, and any mixing of its elements on one kind of site, as in a solid solution, would usually lower the conductivity, and greatly if their masses differ widely.", "The conductivity is a mean over directions, for the perfect lattice as it is at 0 K, whether or not that survives to this temperature.", "The force constants were fitted to the forces in 68 randomly displaced supercells, with Born charges found by perturbation theory with PBEsol+U, on the crystal as relaxed in that, with a U of 3.5 eV on Fe.", "The strongest bonds set the cubic forces' share, which says little of a loosely held atom.", "The carriers' medians are weighted by the heat that each mode carries, and that of the free path needn't be the product of the other two. These medians follow whichever modes still carry the heat, so more scattering can raise them.", "Branches are counted from the lowest at each wavevector.", "The phonons' mesh has 1,210 wavevectors, and a listed mode's share of the heat is that of all its equivalent wavevectors together. The modes nearest Γ also stand for the longer waves that the mesh misses, so their shares, and those of the lowest frequencies, depend on the mesh.", "Tunnelling between branches is in the conductivity, and is left out of the shares of the heat and of the medians.", "The grains' walls are taken to scatter every phonon. The values by axis within one grain have the bulk crystal's tunnelling.", "The heat capacity and the diffusivity too are the vibrations' alone.", "Wavevectors q are in the reciprocal axes of the conventional cell.", "The remaining notes are on the crystal's structure and ground state.", "r²SCAN can choose the wrong magnetic order, or give one to a crystal that really has none."], "caution": "The crystal's structure or ground state is in some doubt; see the notes after the results.", "values": {"conductivity_W_per_m_K": 6.8, "conductivity_by_axis_W_per_m_K": {"a": 7.1, "b": 7.1, "c": 6.3}, "isotopically_pure_conductivity_W_per_m_K": 6.9, "conductivity_in_100_nm_grains_W_per_m_K": 3.0, "conductivity_by_axis_within_one_100_nm_grain_W_per_m_K": {"a": 3.2, "b": 3.2, "c": 2.6}, "frequency_below_which_heat_is_carried_in_100_nm_grains_cm-1": {"50%": 49, "90%": 106}, "percent_of_heat_by_the_lowest_three_branches_in_100_nm_grains": 67, "lattice_thermal_diffusivity_mm2_per_s": 3.8, "isochoric_heat_capacity_MJ_per_m3_K": 1.81, "heat_carriers": {"median_free_path_nm": 140, "median_speed_km_per_s": 2.3, "median_lifetime_ps": 64, "percent_of_heat_capacity_that_carries_half_the_heat": 0.44}, "frequency_below_which_heat_is_carried_cm-1": {"50%": 33, "90%": 80}, "percent_of_heat_by_frequency_cm-1": {"0 to 20": 22, "20 to 40": 43, "40 to 60": 18, "60 to 80": 7, "80 to 100": 4, "100 to 120": 3, "over 120": 3}, "percent_of_heat_by_branch": {"1": 31, "2": 28, "3": 25, "4": 1, "5": 2, "6": 3, "7 to 24": 10}, "modes_that_carry_the_most_heat": [{"branch": 3, "at": "q = (1/11, 0, 0)", "equivalent_wavevectors": 4, "frequency_cm-1": 22, "speed_km_per_s": 4.0, "lifetime_ps": 200, "percent_of_heat": 6.5}, {"branch": 2, "at": "q = (1/11, 0, 0)", "equivalent_wavevectors": 4, "frequency_cm-1": 15, "speed_km_per_s": 2.6, "lifetime_ps": 360, "percent_of_heat": 4.9}, {"branch": 1, "at": "q = (1/11, 0, 0)", "equivalent_wavevectors": 4, "frequency_cm-1": 13, "speed_km_per_s": 2.6, "lifetime_ps": 340, "percent_of_heat": 4.6}, {"branch": 3, "at": "q = (1/11, 0, 1/5)", "equivalent_wavevectors": 8, "frequency_cm-1": 36, "speed_km_per_s": 4.2, "lifetime_ps": 63, "percent_of_heat": 4.3}, {"branch": 1, "at": "q = (1/11, 0, 1/5)", "equivalent_wavevectors": 8, "frequency_cm-1": 14, "speed_km_per_s": 1.8, "lifetime_ps": 330, "percent_of_heat": 4.0}, {"branch": 3, "at": "q = (1/11, 1/11, 0)", "equivalent_wavevectors": 4, "frequency_cm-1": 35, "speed_km_per_s": 4.3, "lifetime_ps": 82, "percent_of_heat": 2.8}, {"branch": 2, "at": "q = (1/11, 0, 1/5)", "equivalent_wavevectors": 8, "frequency_cm-1": 21, "speed_km_per_s": 2.5, "lifetime_ps": 110, "percent_of_heat": 2.7}, {"branch": 3, "at": "q = (0, 0, 1/5)", "equivalent_wavevectors": 2, "frequency_cm-1": 24, "speed_km_per_s": 4.0, "lifetime_ps": 130, "percent_of_heat": 2.5}], "heat_capacity_weighted_anharmonic_linewidth_percent_of_frequency": 1.9, "cubic_forces_at_classical_thermal_displacements_percent_of_harmonic": 22, "four_phonon_percent_of_heat_carrying_phonons_scattering": 14, "tunnelling_percent_of_conductivity": 2}, "structure": {"cell": {"a": 5.611, "c": 11.005}, "sites": [["Cu", "4d", 0, 0.5, 0.25], ["Fe", "2a", 0, 0, 0], ["Ge", "2b", 0, 0, 0.5], ["Se", "8i", 0.2519, 0.2519, 0.128]], "relaxed_in": "r²SCAN", "starting_structure": "a calculated one from the Materials Project"}, "ground_state": {"method": "r²SCAN", "program": "dft", "energy_above_hull_meV_per_atom": 12, "magnetic_order": "antiferromagnetic"}, "notes_on_the_results": {"notes": ["The forces are those of the antiferromagnetic state that was calculated, at 0 K. Its spins then have less symmetry than the crystal, so the fit averages the force constants over their domains, and misses the harmonic forces by 1.1%. Heat that the spins carry is left out, and so is their scattering of phonons. That scattering would lower the lattice's part, above all where the spins are disordered. In our test at 300 K, MnF₂, MnO and MnTe, and NiO and Fe₂O₃ with a U, came out at 0.7 to 1.4 times their measured conductivities, but Cr₂O₃ at 3.4 times.", "The conductivity would be 17% higher without four-phonon scattering, and 1% lower in the relaxation-time approximation.", "Our own correction for the longest sound waves, which phono3py's mesh samples poorly, gives 16% of the conductivity.", "Tunnelling isn't calculated again for the mean values without four-phonon scattering, with one isotope of each element and in grains, but is held at 0.12 W/(m K).", "By the fitted force constants, the lowest optical mode at Γ is 70 cm⁻¹, moving the atoms mostly perpendicular to c, with 44% of its kinetic energy on Se, 33% on Cu and 16% on Fe; and the lowest mode of the waves that double the cell, at q = (1/2, 1/2, 0), is 50 cm⁻¹, moving the atoms mostly perpendicular to c, with 54% of its kinetic energy on Cu and 46% on Se.", "A separate calculation of its harmonic spectrum, by frozen waves, found no imaginary mode at its own wavevectors.", "The remaining notes are on the crystal's structure and ground state.", "Without a U, the gap in r²SCAN of a compound with moments on an open d shell can be several times too narrow."]}, "run_times": {"this_property": ["Drawing of randomly displaced supercells: 1 s on 4 vCPUs (Intel Xeon).", "r²SCAN single point, 72 runs (spin-polarised): from 36 s (48 atoms, 6 k-points) to 3.2 min (80 atoms, 12 k-points) on 16 vCPUs (AMD EPYC), summing to 97 min.", "PBEsol+U single point, 4 runs (16 atoms, spin-polarised): from 15 s (24 k-points, light settings) to 21 s (30 k-points) on 4 vCPUs (AMD EPYC), summing to 69 s.", "PBEsol+U single point, 2 runs (16 atoms, spin-polarised): 25 s (120 k-points) and 26 s (160 k-points) on 16 vCPUs (AMD EPYC).", "PBEsol+U search for the lowest filling of the orbitals, 2 runs (16 atoms, spin-polarised, light settings): 15 s (15 k-points) and 27 s (12 k-points) on 4 vCPUs (AMD EPYC).", "PBEsol+U relaxation (16 atoms, 64 k-points, spin-polarised, 5 steps): 26 s on 16 vCPUs (AMD EPYC).", "PBEsol+U single point with band energies, 3 runs (16 atoms, 120 k-points, spin-polarised): from 17 s (bands at 5 k-points) to 74 s (bands at 140 k-points) on 16 vCPUs (AMD EPYC), summing to 2.0 min.", "PBEsol+U DFPT permittivity and Born charges with their ground state, 2 runs (16 atoms, spin-polarised): 53 min (120 k-points) and 3.6 h (480 k-points) on 32 vCPUs (Intel Xeon).", "phono3py and FourPhonon, phonon Boltzmann transport with three-phonon scattering and randomly sampled four-phonon processes, after a fit of force constants to given forces (8 atoms, 1,210 three-phonon q-points): 2.3 min on 16 vCPUs (Intel Xeon).", "Together these used 171 vCPU-hours."]}}